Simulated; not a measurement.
{"property": "capture of carriers at a defect's level", "host": "4H-SiC", "formula": "SiC", "space_group": "P6_3mc", "defect": "N on a site of C next to an interstitial O", "symbol": "N_C–O_i", "level": "(+1/0)", "lies_on": "the hexagonal site of C", "method": "Every value is calculated by DFT, and not measured, in our plane-wave PAW DFT code. Each is under its method's name: the screened hybrid HSE06; DD-r²SCAN, which is r²SCAN with a share of 1/ε∞ = 0.151 of unscreened exact exchange; the middle-range hybrid HISS; or plain r²SCAN, whose gap is too narrow. The cell has 160 sites, on r²SCAN's lattice, with a shifted 2×2×2 k-mesh and smooth cutoffs centred on 510 eV (HSE06 and HISS) and 540 eV (DD-r²SCAN and r²SCAN). Each charge's start came from a search of many sites, shapes and spins in r²SCAN and HSE06, on an earlier build. HSE06 relaxed those starts. To find two states that a downhill path joins, one charge's structure is then given the other charge and relaxed. Each method relaxed both states at those spins, and followed each along the line through the minima, with closed shells kept unpolarised. Lower electronic states were searched for at both minima's structures, and not at the other points. The points take a looser SCF tolerance than the default, which moved a test's energy by under 0.2 meV. Where the carrier leaves its orbital on the defect, the difference of the two curves is extended as a straight line. Levels have Kumagai and Oba's correction (Phys. Rev. B 89, 195205), and count from that method's own band edges. The ions beyond the cell are added, as a second vibration that a point charge displaces, to the relaxation energies, Huang–Rhys factors, light, barriers and cross-sections. Cross-sections follow Alkauskas, Yan and Van de Walle (Phys. Rev. B 90, 075202), on each method's anharmonic curves. All take HSE06's electron–phonon coupling with the bands within 26 meV of the edge, uncorrected for the cell's charge, and a point charge's Sommerfeld factor at HSE06's harmonic mean mass. That analysis is by our own code. There is no spin–orbit coupling, dispersion term, vibrational entropy or narrowing of the gap by vibrations.", "lab_check": {"result": "This kind missed most of the marks that were set before it was compared with measurements. Only its levels passed. The figures are HSE06's, mostly for Si, Ge and GaN, and no gate oxide or silicon nitride was checked.", "levels": "Passed in HSE06 and DD-r²SCAN, and missed in the other two. 55 of 57 were found, and missed by 0.13 eV on average (10% of the gap), and by up to 0.67. DD-r²SCAN's missed by 0.13, HISS's by 0.18 and r²SCAN's by 0.28. Differences within a host missed by 0.14 eV, which is 90% of their mean size, though those over 0.2 eV had the right sign in 93% of pairs. The only three in oxides (Ga₂O₃ and ZnO) were all about 0.4 eV too shallow (34 to 71% of their depth). HSE06's gaps of GaN and AlN are 8% too narrow, and the other hybrids' 5 to 16% too wide. Oxides' gaps may be further off.", "relaxation_energies": "Missed. 20 were too large by 0.17 eV on average (53% of the measured mean), as an offset and not a factor, and the other hybrids' were larger still. In GaN about 0.07 eV of that comes from how the measured ones are defined. Changes within a host were good to 28%, and those over 0.1 eV had the right sign in 96% of pairs. Ten phonon energies were 37% too low, largely as they leave out the ions beyond the cell.", "light": "Missed. All 16 energies were too low, by 0.45 eV on average (17%; DD-r²SCAN's missed by 12% and HISS's by 11%) and by up to 1.3 in ZnO, though changes over 0.2 eV within a host all had the right sign. Ten widths in GaN were within 11% on average, but their order was unreliable.", "cross_sections": "Missed badly. 30 of 44 got a value. The 16 that release under three times their relaxation energy were off by a median factor of 10, and by up to 10⁵. The other 14 were off by a median factor of about 6,000, and by up to 10¹⁰ or more, nearly all too low, as were all 7 at attractive centres.", "barriers": "Missed. The cross-sections' own had a value for only 11, which missed by 0.02 eV on average, or as much as their size. Of the 16 classical barriers on the curves, 8 were under 0.1 eV, and the rest were 0.12 to 2.3 eV. So a high barrier or a small cross-section here doesn't show that the real capture is slow."}, "known_error": "A random sample, of 69 levels of 25 defects, was repeated in HSE06 in a cell about twice as large, at one k-point. In gaps over 2 eV the levels moved by 0.3% of the gap on average, the relaxation energies by 1.5% of their mean and the barriers by 5% of theirs. In narrower gaps those were 1.3%, 7% and 27%, the last mostly in a few cases. Cross-sections typically moved under twofold, but at worst by over 10⁵ (in Ge). By the later, fuller set of those repeats, about one in nine distances between the minima, and one in seven Huang–Rhys factors, moved by 10% or more. Searching 26 crossings in all coordinates changed their barriers by about 20% of their mean, and lowered 5 by over 0.1 eV. In a small cell, VASP's HSE06 repeated 172 sums of the two relaxation energies to 0.3% of their mean in the wider gaps, and to 0.5% in the narrower. In one more it ended in another electronic state, and was 55% higher. A barrier that rests on an extended curve is rough. Searching 61 defects again, with three times the random moves, found a lower state at 7 of their 183 stable charges (4%).", "definitions": "Q is the mass-weighted distance along the straight line from the higher charge's minimum (x = 0) to the lower's (x = 1). A charge's relaxation energy is its energy at the other's structure above its own minimum. Its phonon energy is from the cell's curvature along Q about that minimum, and its Huang–Rhys factor counts the phonons in its relaxation. A barrier on the curves is the least classical energy at which the two states meet, with the carrier at its band's edge. Tunnelling or a crossing off the line can make a real activation energy far lower, and a repulsive centre's field adds to it. Marcus's is (released − λ)²/4λ, for the mean relaxation energy λ, where the two are within twofold. A capture is inverted if it releases more than the final charge's relaxation energy. Light's energies are vertical ones, between the level and that band's edge. They're given where they lie in the gap and both charges keep the carrier on the defect, and don't show that it glows. A width is at half height, for a Gaussian. It takes one vibration along the line for all those in the cell, and so is narrower than they would give wherever soft and stiff ones both take part. A cross-section is for direct capture by many phonons alone, into one final structure, and is the coefficient over √(3kT/m), with the density-of-states mass. It leaves out capture through excited or hydrogen-like states, other vibrations, Auger capture and light, so a real one can be far larger. The carrier is taken to be in its band, though many oxides trap holes by themselves. A host's atom between the sites, with an empty site beside it, has sometimes just swung aside by about 1 Å, with its bonds whole. A small v is a vacancy.", "notes_with_values_in_HSE06_unless_they_name_another_method": ["Some of these results are doubtful; see the notes after them."], "band_gap_eV": {"HSE06": 3.14, "DD-r²SCAN": 3.5, "HISS": 3.68, "r²SCAN": 2.61}, "level_above_valence_band_eV": {"HSE06": 2.86, "DD-r²SCAN": 2.95, "HISS": 3.28, "r²SCAN": 2.35}, "distance_between_the_minima_u½Å": {"HSE06": 1.11, "DD-r²SCAN": 1.2, "HISS": 1.21, "r²SCAN": 1.12}, "longest_move_of_an_atom_Å": {"HSE06": 0.11, "DD-r²SCAN": 0.12, "HISS": 0.12, "r²SCAN": 0.11}, "part_of_each_relaxation_energy_from_ions_beyond_the_cell_eV": 0.09, "states": [{"charge": 1, "net_spin_μB": 0, "structure_in_HSE06": "One O lies between the sites, with 1 C at 1.41 Å and 1 Si at 1.59 Å. Of the host's other atoms, these have drawn apart: Si–C from 1.89 to 2.75 Å.", "relaxation_energy_eV": {"HSE06": 0.59, "DD-r²SCAN": 0.68, "HISS": 0.72, "r²SCAN": 0.59}, "phonon_energy_meV": {"HSE06": 59, "DD-r²SCAN": 59, "HISS": 61, "r²SCAN": 58}, "Huang_Rhys_factor": {"HSE06": 9.3, "DD-r²SCAN": 11.0, "HISS": 11.0, "r²SCAN": 9.3}}, {"charge": 0, "net_spin_μB": 1, "structure_in_HSE06": "One N lies on a 4-fold site of C, with 4 Si at 1.81 to 1.96 Å and 1 O at 2.23 Å. One O lies between the sites, with 1 C at 1.41 Å and 1 Si at 1.63 Å. Those two atoms are 2.23 Å apart. Of the host's other atoms, these have drawn apart: Si–C from 1.89 to 2.79 Å.", "relaxation_is_a_rough_one_from_an_extended_curve_in": "HSE06, DD-r²SCAN, HISS and r²SCAN", "relaxation_energy_eV": {"HSE06": 0.44, "DD-r²SCAN": 0.49, "HISS": 0.49, "r²SCAN": 0.44}, "phonon_energy_meV": {"HSE06": 50, "DD-r²SCAN": 53, "HISS": 54, "r²SCAN": 49}, "Huang_Rhys_factor": {"HSE06": 7.8, "DD-r²SCAN": 8.4, "HISS": 8.3, "r²SCAN": 8.0}}], "electron_capture": {"reaction": "N_C–O_i(+1) + e⁻ → N_C–O_i(0)", "centre": "attractive", "energy_released_eV": {"HSE06": 0.29, "DD-r²SCAN": 0.55, "HISS": 0.4, "r²SCAN": 0.26}, "barrier_rests_on_an_extended_curve_in": "HSE06, DD-r²SCAN, HISS and r²SCAN", "barrier_on_the_curves_eV": {"HSE06": 0.02, "DD-r²SCAN": 0.0, "HISS": 0.01, "r²SCAN": 0.02}, "Marcus's_barrier_eV": {"HSE06": 0.03, "DD-r²SCAN": 0.0, "HISS": 0.02, "r²SCAN": 0.03}, "absorbed_light_that_frees_the_carrier_eV": {"HSE06": 0.88, "DD-r²SCAN": 1.23, "HISS": 1.12, "r²SCAN": 0.84}, "doubts_on_the_cross_section": "A value over 1.2e-13 cm² passes what s-wave scattering allows at 300 K, so it only shows that the capture is very fast.", "direct_multiphonon_cross_section_at_300_K_cm²": {"HSE06": 2.9e-13, "DD-r²SCAN": 5.9e-13, "HISS": 5e-13, "r²SCAN": 2.4e-13}, "its_range_among_the_hybrids_in_decades": 0.3, "in_HSE06": {"coupling_eV_per_u½Å": 0.16, "coupling_taken_at": "N_C–O_i(0)", "Sommerfeld_factor_at_300_K": 9.5, "coefficient_at_300_K_cm³_per_s": 5.8e-06, "cross_section_cm²": {"150 K": 6.2e-13, "450 K": 1.8e-13}, "its_activation_energy_near_300_K_eV": -0.03}}, "hole_capture": {"reaction": "N_C–O_i(0) + h⁺ → N_C–O_i(+1)", "centre": "neutral", "energy_released_eV": {"HSE06": 2.86, "DD-r²SCAN": 2.95, "HISS": 3.28, "r²SCAN": 2.35}, "barrier_on_the_curves_eV": {"HISS": "over 2.5"}, "Marcus's_barrier_eV": {"HSE06": "over 2.5", "DD-r²SCAN": 2.39, "HISS": "over 2.5", "r²SCAN": 1.63}, "emitted_light_eV": {"HSE06": 2.26, "DD-r²SCAN": 2.27, "HISS": 2.56, "r²SCAN": 1.76}, "its_width_at_0_K_eV": {"HSE06": 0.49, "DD-r²SCAN": 0.52, "HISS": 0.54, "r²SCAN": 0.49}, "doubts_on_the_cross_section": "In HSE06 the capture releases over three times its relaxation energy, where one vibration gives far too little, and other routes usually take over.", "direct_multiphonon_cross_section_at_300_K_cm²": {"HSE06": "under 1e-24", "DD-r²SCAN": "under 1e-24", "HISS": "under 1e-24", "r²SCAN": 6.2e-24}, "in_HSE06": {"coupling_eV_per_u½Å": 0.02, "coupling_taken_at": "N_C–O_i(0)", "Sommerfeld_factor_at_300_K": 1.0}}, "agreement_between_methods": {"the_level_lies": {"in the gap's upper half": "HSE06, DD-r²SCAN, HISS and r²SCAN"}, "the_lower_barrier_on_the_curves_is": {"the electron's": "HSE06, DD-r²SCAN, HISS and r²SCAN"}, "the_electron's_capture_is": {"not inverted": "HSE06, HISS and r²SCAN", "inverted": "DD-r²SCAN"}, "the_hole's_capture_is": {"inverted": "HSE06, DD-r²SCAN, HISS and r²SCAN"}, "range_of_λ_among_the_hybrids_as_percent_of_its_mean": 16}, "atoms_in_HSE06": {"orbital_that_takes_the_carrier": "By Löwdin's projections at x = 0.5 and one k-point, which can make like atoms differ, it has 28% on Si1 (mostly p), and 18% on the half of the atoms that is furthest from the defect.", "bonds_and_near_distances_that_change_most_Å_from_+1_to_0": ["Si4–N1 2.016 → 1.923", "Si1–N1 1.871 → 1.963", "Si1–O1 1.585 → 1.631", "Si8–C3 1.911 → 1.869", "Si9–C2 1.911 → 1.869", "Si7–C4 1.855 → 1.891"], "columns": "atom | place at x = 0, in Å from the defect's middle | move to x = 1, in Å | moments at x = 0 and 1, in μB | Bader charges likewise", "nearest_atoms": ["O1 | -0.60 -0.35 -0.89 | 0.06 0.03 0.02 | 0.00 0.01 | -1.50 -1.48", "N1 | 0.60 0.35 0.89 | -0.05 -0.03 0.08 | 0.00 0.05 | -2.36 -2.37", "C1 | -1.49 -0.86 -1.86 | 0.06 0.03 0.02 | 0.00 0.00 | -1.56 -1.57", "Si1 | 0.77 0.44 -0.97 | 0.10 0.06 0.01 | 0.00 0.24 | 3.01 2.62", "Si2 | 0.45 2.08 1.44 | -0.01 -0.02 0.01 | 0.00 0.01 | 2.93 2.92", "Si3 | 2.03 -0.65 1.45 | -0.02 0.00 0.01 | 0.00 0.01 | 2.92 2.92", "Si4 | -1.11 -0.64 1.26 | 0.02 0.01 0.01 | 0.00 0.01 | 2.86 2.88", "Si5 | -1.25 -2.58 -1.18 | 0.02 0.02 0.01 | 0.00 0.00 | 2.88 2.87", "Si6 | -2.86 0.20 -1.18 | 0.03 0.00 0.01 | 0.00 0.00 | 2.88 2.87", "C2 | 0.46 2.07 -1.75 | -0.04 0.02 -0.05 | 0.00 0.05 | -2.88 -2.93", "C3 | 2.02 -0.63 -1.75 | 0.00 -0.04 -0.05 | 0.00 0.05 | -2.88 -2.93", "Si7 | 3.56 0.24 -1.14 | -0.06 0.01 0.01 | 0.00 0.07 | 2.86 2.84", "Si8 | 1.94 -0.64 -3.66 | 0.00 -0.01 -0.01 | 0.00 0.02 | 2.86 2.87", "Si9 | 0.41 2.01 -3.66 | -0.01 0.01 -0.01 | 0.00 0.02 | 2.86 2.87", "C4 | 5.05 -0.67 -1.78 | -0.01 0.01 0.01 | 0.00 0.01 | -2.87 -2.87"]}, "curves_in_HSE06": {"columns": "x | Q in u½Å | the cell's energy in eV above its own minimum, of N_C–O_i(+1) | of N_C–O_i(0). Brackets mark a point that the curve leaves out, as one charge's electrons are changing their state there or before it, and a dash one that wasn't obtained.", "points": ["-2.22 | -2.47 | 2.600 | –", "-1.63 | -1.82 | 1.401 | –", "-1.07 | -1.20 | 0.603 | –", "-0.52 | -0.58 | 0.142 | (0.480)", "0.00 | 0.00 | 0.000 | (0.264)", "0.25 | 0.28 | 0.032 | (0.165)", "0.50 | 0.56 | 0.127 | 0.080", "0.75 | 0.83 | 0.284 | 0.021", "1.00 | 1.11 | 0.502 | 0.000", "1.65 | 1.84 | 1.343 | 0.173", "2.19 | 2.44 | 2.333 | 0.620", "2.75 | 3.06 | 3.627 | 1.410", "3.34 | 3.72 | 5.258 | 2.607"]}, "host_crystal": {"primitive_cell_Å": ["3.0779 0.0000 0.0000", "-1.5390 2.6655 0.0000", "0.0000 0.0000 10.0772"], "supercell_matrix": [[0, 4, 0], [2, -1, -1], [-5, -2, 0]], "nearest_image_Å": 12.3, "means_over_directions_in_r²SCAN": {"optical_permittivity": 6.64, "static_permittivity": 10.0, "mean_longitudinal_optical_phonon_meV": 121}, "masses_of_one_band_and_valley_in_HSE06": {"electron": {"density_of_states": 0.35, "harmonic_mean": 0.34}, "hole": {"density_of_states": 1.6, "harmonic_mean": 0.68}}}, "notes_on_the_results": {"notes_with_values_in_HSE06_unless_they_name_another_method": ["This N_C–O_i(0) lies 0.14 eV above the lowest that was found at that charge, which lies on the quasi-cubic site of C. The level between the two charges' lowest states, which needs a change of site, is at 2.72 eV from the valence band's edge.", "N_C–O_i(0) is never the lowest charge (a negative U), by at least 0.82 eV: +1 and -1 are equal at 1.90 eV from the valence band's edge, though their lowest states and its own aren't all on one kind of site."]}, "run_times": ["HSE06 relaxation and search for lower electronic states in our DFT code, 4 runs (161 atoms): 25 to 36 s each on one H100.", "HSE06 in our DFT code: both charges' relaxations, the points of both curves, and the searches for lower electronic states (161 atoms): 227 s on one H100.", "HSE06 relaxation of the perfect supercell, and band edges in the primitive cell, in our DFT code (160 atoms): 17 s on one H200.", "HSE06 electron–phonon couplings with the band edges in our DFT code (161 atoms): 96 s on one H100.", "DD-r²SCAN in our DFT code: both charges' relaxations, the points of both curves, and the searches for lower electronic states (161 atoms): 268 s on one H100.", "DD-r²SCAN relaxation of the perfect supercell, and band edges in the primitive cell, in our DFT code (160 atoms): 22 s on one H200.", "HISS in our DFT code: both charges' relaxations, the points of both curves, and the searches for lower electronic states (161 atoms): 278 s on one H100.", "HISS relaxation of the perfect supercell, and band edges in the primitive cell, in our DFT code (160 atoms): 24 s on one H200.", "r²SCAN in our DFT code: both charges' relaxations, the points of both curves, and the searches for lower electronic states (161 atoms): 1,744 s on 32 vCPUs (Intel Xeon 6975P-C).", "r²SCAN relaxation of the perfect supercell, and band edges in the primitive cell, in our DFT code (160 atoms): 27 s on 32 vCPUs (AMD EPYC)."]}